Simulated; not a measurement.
{"formula": "Cu2FeF9", "space_group": "P-3m1", "property": "refractive index and optical absorption", "method": {"name": "r²SCAN+U by independent particles, moved to HSE06's gap, without excitons, local fields, phonons or spin–orbit coupling", "program": "dft", "known_error": "We have no test on magnets, and in our tests on 54 other crystals with direct gaps over 1.2 eV, it missed the refractive index measured below the gap by 3% on average."}, "notes": ["In a magnet one shift for all transitions is crude, and those within an ion's own shell, which colour many such crystals, are missing.", "The onsets share the error of HSE06's gap. In our tests on 44 magnetic insulators of 3d metals, HSE06 missed the measured gap, mostly an edge of absorption, by 0.7 eV on average, and was usually too wide.", "The remaining notes are on the crystal's structure and ground state.", "r²SCAN+U can choose the wrong magnetic order, or give one to a crystal that really has none."], "caution": "The crystal's structure or ground state is in some doubt; see the notes after the results.", "structure": {"cell": {"a": 5.324, "c": 6.519}, "sites": [["Cu", "2d", "1/3", "2/3", 0.3369], ["Fe", "1a", 0, 0, 0], ["F", "3f", 0.5, 0, 0.5], ["F", "6i", 0.1681, 0.8319, 0.1685]], "relaxed_in": "r²SCAN+U (U = 2.5 eV on Fe)", "starting_structure": "a calculated one, made by putting other elements into a structure from the Materials Project or the Crystallography Open Database and relaxing it with the learned potential PET-OMat"}, "values": {"refractive_index_at_long_wavelengths": 1.93, "electronic_permittivity": 3.72, "refractive_index_at_589_nm": 2.11, "refractive_index_at_589_nm_by_polarisation": {"across c": 2.13, "along c": 2.08}, "birefringence_at_long_wavelengths": 0.023, "birefringence_at_589_nm": 0.045, "abbe_number": 5.7, "onset_of_direct_absorption_at_1_per_μm_eV": 3.14, "onset_above_band_gap_eV": 0.05, "onset_of_direct_absorption_at_10_per_μm_eV": 3.33, "direct_absorption_at_589_nm_per_μm": 0, "efficiency_of_an_ideal_solar_cell_0.5_μm_thick_by_direct_absorption_percent": 3.2}, "ground_state": {"method": "r²SCAN+U", "program": "dft", "energy_above_hull_meV_per_atom": 26, "magnetic_order": "antiferromagnetic"}, "notes_on_the_results": {"notes": ["Every transition is moved up by 1.51 eV, which makes the least direct gap 3.10 eV, as in HSE06. That is also its band gap, to within 0.02 eV.", "The transition across r²SCAN+U's least direct gap is forbidden or nearly so: its Kane energy 2|p|²/m is under 0.01 eV. The first transition at that point whose mean Kane energy is 1 eV or more lies 0.22 eV higher.", "Some polarisation reaches 1 per μm at 3.13 eV, and at 3.27 eV all of them do, a spread of 0.14 eV. By axis, it is first reached at 3.13 eV across c and 3.27 eV along c.", "Up to 10 eV, the mean ε₂, smoothed, has peaks of 13 at 3.7 eV and 2.4 at 6.6 eV.", "Sunlight (AM1.5G) offers 1.4 mA/cm² above the band gap of 3.08 eV, of which a film 500 nm thick on a mirror, with no reflection at its front, absorbs 1.2. With only the radiative loss of a perfect absorber with that gap, a film's efficiency would be 3.2%.", "The remaining notes are on the crystal's structure and ground state.", "The crystal has moments on Cu, which has no U, and in our tests on such compounds the gap in r²SCAN+U was typically a third of HSE06's."]}, "run_times": {"this_property": ["HSE06 single point with band energies (24 atoms, 36 k-points, bands at 4 k-points, spin-polarised): 67 s on 16 vCPUs (AMD EPYC).", "r²SCAN+U single point with independent-particle optics, 2 runs (24 atoms, 144 k-points, spin-polarised): 25 s (1 k-point for the optics, 44 empty bands) and 16 min (80 empty bands) on 16 vCPUs (AMD EPYC).", "Together these used 4.7 vCPU-hours."]}}